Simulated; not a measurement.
{"material": "amorphous Hf₆₄Al₃₆ oxynitride with 47% N", "nominal_atomic_percent": {"Al": 14.55, "Hf": 25.87, "N": 28.0, "O": 31.57}, "how_its_cells_were_made": "The learned potential PET-MAD-S 1.6 cooled 6 melts of about 101 atoms (starting temperature 4200 to 4500 K) at 93 to 99 K/ps, with its pressure corrected to DFT's, to 45% of their starting temperature, and then to 300 K in a few ps. VASP, in r²SCAN+rVV10 without spin, then relaxed each glass's atoms and volume at 0 K. Springs kept the hot anions from pairing. So fast a quench leaves more disorder than a real glass has, and the composition may really crystallise or unmix.", "cell": "Number 4 of 6. One cell's values scatter about the glass's.", "atoms_in_the_cell": {"Al": 15, "Hf": 24, "N": 27, "O": 30}, "structure": {"method": "A learned potential's quench, last relaxed in r²SCAN+rVV10 by our DFT code.", "cubic_cell_side_angstrom": 10.525, "positions_angstrom": {"Al": [[7.44, 3.08, 5.07], [4.96, 5.05, 5.47], [2.07, 8.6, 2.31], [3.67, 10.1, 7.19], [2.75, 8.9, 4.86], [9.03, 3.65, 2.06], [3.15, 3.2, 4.32], [1.84, 6.02, 5.33], [0.57, 9.15, 6.24], [1.31, 3.84, 2.37], [7.23, 5.0, 6.91], [9.22, 10.52, 8.1], [9.73, 4.81, 7.38], [0.31, 8.09, 9.15], [10.42, 6.83, 1.82]], "Hf": [[0.14, 5.37, 10.06], [5.86, 3.25, 2.5], [5.57, 8.47, 1.72], [3.02, 7.65, 9.98], [0.55, 0.92, 3.71], [6.38, 10.33, 5.15], [7.86, 0.51, 1.16], [2.85, 0.12, 10.05], [4.94, 2.4, 7.43], [1.62, 1.6, 7.04], [5.5, 5.69, 10.08], [10.49, 2.4, 9.83], [3.25, 3.02, 10.3], [9.09, 8.98, 3.36], [8.12, 8.09, 6.86], [3.82, 0.65, 2.67], [3.49, 5.97, 2.44], [10.5, 3.84, 4.96], [2.5, 5.11, 7.99], [7.36, 3.31, 9.78], [7.97, 8.19, 10.34], [6.2, 10.29, 8.66], [4.99, 7.5, 7.34], [7.28, 6.49, 4.05]], "N": [[1.44, 6.64, 8.92], [2.25, 10.11, 3.49], [9.97, 8.83, 7.68], [1.53, 3.84, 9.37], [10.44, 1.31, 8.2], [3.22, 1.39, 8.51], [6.44, 1.83, 8.86], [8.73, 2.44, 0.62], [4.08, 6.4, 8.7], [9.78, 7.3, 10.5], [9.37, 4.16, 9.09], [4.34, 6.87, 0.84], [5.23, 0.44, 6.75], [7.73, 8.97, 1.79], [4.07, 9.19, 8.76], [6.28, 6.32, 5.94], [8.7, 4.02, 6.03], [7.58, 4.06, 3.32], [2.04, 10.23, 6.4], [0.55, 2.05, 5.37], [6.73, 8.12, 8.35], [7.61, 8.51, 4.85], [5.99, 3.67, 6.12], [1.79, 4.78, 3.94], [0.85, 4.96, 6.55], [10.4, 4.89, 1.52], [5.71, 3.93, 0.58]], "O": [[1.43, 7.75, 5.51], [2.21, 2.25, 3.04], [7.39, 1.37, 4.73], [6.4, 1.44, 2.02], [4.18, 8.73, 5.92], [6.84, 6.79, 0.51], [3.43, 9.3, 1.21], [10.22, 9.88, 4.88], [4.58, 2.11, 3.81], [8.71, 6.25, 7.26], [0.31, 8.48, 2.45], [8.41, 10.25, 9.71], [1.46, 9.18, 9.92], [9.12, 6.82, 3.18], [7.76, 10.25, 7.09], [4.47, 4.57, 3.79], [1.81, 6.93, 1.37], [3.97, 1.36, 0.78], [5.69, 6.86, 3.05], [3.48, 5.84, 6.11], [3.17, 2.93, 6.12], [6.77, 4.93, 8.63], [1.52, 1.57, 0.3], [10.32, 2.89, 3.04], [2.82, 4.24, 1.4], [3.05, 7.61, 3.54], [4.16, 3.91, 8.74], [5.26, 9.83, 3.36], [6.06, 9.78, 0.14], [9.41, 0.36, 2.55]]}}, "density": {"method": "The volume that VASP's r²SCAN+rVV10 gave after the learned potential's quench.", "known_error": "It was 4% from the measured density (root mean square) in 45 oxide glasses and dense films.", "g_per_cm3": 7.9}, "thermal_conductivity": {"method": "Calculated by the harmonic theory of Allen and Feldman, in r²SCAN+rVV10 without spin, by our plane-wave PAW DFT code. That relaxed the cell's atoms again at its volume, to 0.003 eV/Å, and found its force constants by perturbation theory, at 500 eV and Γ. They were interpolated to 4×4×4 wavevectors, with the long-ranged forces of the Born charges. A mode's diffusivity sums its couplings to the others by the heat flux, and we gave that sum's delta function a Gaussian's standard deviation of 1.4 meV, which is four spacings of the lower half of the modes. The modes have Bose–Einstein statistics, and the structure is frozen at every temperature. Anharmonicity, the long free paths of sound waves, any electrons' heat and a film's interfaces are left out.", "known_error": "It usually reads low, and it failed its check on films. For about 55 bulk oxide glasses at room temperature, it gave a median 0.8 of the measured value, and 0.65 to 1.1 for eight in ten. About a quarter of those were measured as diffusivities, which we multiplied by our own heat capacities. For 19 oxide and nitride films the median was 0.8 too, but that range was 0.5 to 1.6, and it predicted the changes between one laboratory's films no better than assuming none. In–Zn and In–Ga–Zn oxides read 0.45 to 0.75, and no oxide of Hf or Zr could be checked. Other temperatures are nearly unchecked, and the cold values can be much lower still, as Si₃N₄'s was at 100 K.", "at_300_k_w_per_m_k": 0.774, "along_x_y_and_z_at_300_k_w_per_m_k": [0.794, 0.806, 0.723], "by_temperature_w_per_m_k": {"100 K": 0.343, "150 K": 0.488, "200 K": 0.609, "250 K": 0.703, "300 K": 0.774, "400 K": 0.868, "500 K": 0.923, "600 K": 0.956}}, "dielectric_response": {"method": "Perturbation theory in r²SCAN+rVV10 by our DFT code, on a shifted 2×2×2 mesh, with the ions' part from the harmonic modes at Γ. One soft mode can dominate that part in a cell.", "known_error": "These weren't themselves checked against measurements. In 356 oxide cells both constants were a median 2% above those of a method in VASP, whose static constant erred by about 25% against measured oxides. That one was 1.6 to 1.8 times too high for five of nine films with much La or Zr, and only 0.4 to 0.6 of the four highest measured constants, those of Nb₂O₅, SrTa₂O₆, LaLuO₃ and a bismuth borate.", "electronic_dielectric_constant": 5.07, "static_dielectric_constant": 18.0, "mean_born_charges_e": {"Al": 2.9, "Hf": 4.64, "N": -2.99, "O": -2.47}}, "run_times": ["r²SCAN+rVV10 relaxation, perturbation theory with a field and Allen–Feldman sums in our DFT code (96 atoms): 640 s on 16 vCPUs (AMD EPYC)."]}